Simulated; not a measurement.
{"formula": "ScZrNS", "space_group": "R3m", "property": "Bader charges", "method": {"name": "r²SCAN, with Bader's analysis of the density", "program": "our DFT code", "known_error": "In our tests on over 100 crystals, our DFT code's and VASP's mean charges of an element differed by 0.01 e in the median, and by about 0.3 e at most, in perchlorates, where our DFT code's match a calculation with all the electrons."}, "notes": ["A Bader charge is not an oxidation state: in a salt it's usually smaller, and in an alloy it also counts how the atoms share the space.", "Our own script averages the atoms' charges, and gives any maximum of the density on a bond between two like atoms of a non-metal or metalloid to those atoms.", "Electrons between the atoms, as in an electride, count as an atom's unless the density has a maximum there."], "caution": "The crystal's structure or ground state is in some doubt; see the notes after the results.", "structure": {"cell": {"a": 3.357, "c": 18.096}, "sites": [["Sc", "3a", 0, 0, 0], ["Zr", "3a", 0, 0, 0.2013], ["N", "3a", 0, 0, 0.5986], ["S", "3a", 0, 0, 0.7681]], "relaxed_in": "r²SCAN", "starting_structure": "a calculated one from the Alexandria database"}, "values": {"mean_charges_e": {"Sc": 1.6, "Zr": 1.83, "N": -2.03, "S": -1.4}, "mean_basin_volumes_Å3": {"Sc": 10.5, "Zr": 12.7, "N": 14.0, "S": 21.7}}, "ground_state": {"method": "r²SCAN", "program": "our DFT code", "energy_above_hull_meV_per_atom": 103, "magnetic_order": "none"}, "notes_on_the_results": {"notes": ["The remaining notes are on the crystal's structure and ground state.", "The ground state's bands, in r²SCAN, touch or overlap only slightly, and that functional can close a real gap."]}, "run_times": {"this_property": ["Our DFT code, r²SCAN single point with Bader charges (4 atoms, 4,000 k-points): 26 s on 4 vCPUs (AMD EPYC)."]}}